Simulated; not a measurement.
{"formula": "GaCrS3", "space_group": "C2/c", "property": "relaxed structure and formation energy", "method": {"name": "r²SCAN", "program": "dft", "known_error": "On compounds other than oxides and halides in our tests, it missed measured formation enthalpies by 0.06 eV per atom and volumes by 1.6% on average. Its competing phases and elements may have used any of our builds. Put on one zero, their energies agreed within 0.13 meV per atom in nine of ten, but about one magnetic run in fifty ended in another state."}, "notes": ["A learned potential took the relaxation's first steps, and DFT finished it. No distortion of lower symmetry was looked for, except any that an order of spins or orbitals brings, so the crystal may be unstable against one.", "The hull is built from a list of measured and predicted phases of these elements, in the same method. Most of those were relaxed by a learned potential and then loosely by DFT, which in a few left the potential's cell as it was.", "In our tests the cohesive energies of 22 transition metals missed by 0.4 eV per atom on average, and a compound carries its elements' errors in proportion.", "A label such as Cr1 counts that element's sites, in the structure's order.", "Its gap is called direct or indirect in the zone of the magnetic cell, which is twice as large as the crystal's primitive cell and folds its bands.", "r²SCAN can choose the wrong magnetic order, or give one to a crystal that really has none."], "caution": "Some of these results are doubtful; see the notes after them.", "structure": {"cell": {"a": 11.558, "b": 10.629, "c": 6.221, "beta": 100.23}, "sites": [["Ga", "8f", 0.1822, 0.0939, 0.2981], ["Cr", "4e", 0, 0.4107, 0.25], ["Cr", "4e", 0, 0.7571, 0.25], ["S", "8f", 0.1097, 0.4129, 0.6215], ["S", "8f", 0.122, 0.267, 0.1023], ["S", "8f", 0.1273, 0.0899, 0.6276]], "relaxed_in": "r²SCAN", "before_relaxation": {"source": "a calculated one from the Alexandria database", "space_group": "C2/c", "cell": {"a": 11.586, "b": 10.667, "c": 6.243, "beta": 100.21}, "sites": [["Ga", "8f", 0.1816, 0.0946, 0.2973], ["Cr", "4e", 0, 0.4109, 0.25], ["Cr", "4e", 0, 0.7569, 0.25], ["S", "8f", 0.1082, 0.413, 0.6209], ["S", "8f", 0.1218, 0.2692, 0.1002], ["S", "8f", 0.1273, 0.0917, 0.6295]]}}, "values": {"formation_energy_eV_per_atom": -0.906, "energy_above_hull_meV_per_atom": 43, "cohesive_energy_eV_per_atom": 3.94, "band_gap_eV": 1.26, "gap_is_direct": false, "least_direct_gap_eV": 1.29, "density_g_per_cm3": 3.85, "volume_Å3_per_atom": 18.8, "magnetic_order": "antiferromagnetic", "kind_of_order_is_decided_in_this_method": true, "net_moment_μB_per_formula_unit": 0.0, "dimensions_of_bonding": 3, "is_polar": false, "nearest_neighbours_Å": {"Ga–S": 2.25, "Cr–S": 2.37}, "neighbours": {"Ga": "4 S (2 at 2.25, 1 at 2.26 and 1 at 2.37 Å) [GaS₄ tetrahedron, angles 104 to 115°]", "Cr1": "6 S (2 at 2.37, 2 at 2.43 and 2 at 2.47 Å) [CrS₆ octahedron, angles 81 to 100°]", "Cr2": "6 S (2 at 2.40, 2 at 2.41 and 2 at 2.42 Å) [CrS₆ octahedron, angles 83 to 95°]", "S1": "1 Ga at 2.37 Å and 3 Cr (1 at 2.42, 1 at 2.43 and 1 at 2.47 Å)", "S2": "1 Ga at 2.25 Å and 2 Cr at 2.37 and 2.40 Å", "S3": "2 Ga at 2.25 and 2.26 Å and 1 Cr at 2.41 Å"}, "shortest_distances_of_other_pairs_Å": {"Cr–Cr": 3.59, "Ga–Ga": 3.7, "Ga–Cr": 3.95}, "lowest_mixture_of_other_formulas": [{"formula": "GaCr3S6", "space_group": "P3m1", "share_of_atoms": 0.667, "formation_energy_eV_per_atom": -0.99, "structure_is_from": "the Materials Project"}, {"formula": "Ga2S3", "space_group": "Cc", "share_of_atoms": 0.333, "formation_energy_eV_per_atom": -0.813, "structure_is_from": "the Materials Project"}], "energy_above_that_mixture_meV_per_atom": 25}, "notes_on_the_results": {"notes": ["Through its 4 S, Ga shares corners with 2 Ga (Ga–S–Ga 110°) and 7 Cr. Through its 6 S, Cr1 shares edges with 5 Cr, and corners with 6 Ga. Through its 6 S, Cr2 shares edges with 3 Cr, and corners with 8 Ga.", "The formation energy is relative to α-Ga, antiferromagnetic bcc Cr and orthorhombic S₈.", "The crystal lies 43 meV per atom above another structure of this formula, one built by analogy with a form of GaCrSe₃, in space group Pnma. That structure has a formation energy of −0.949 eV per atom and 20.8 Å³ per atom, and is listed with 20 atoms in its primitive cell. On its own mesh of k-points, that structure's gap is 2.0 eV in r²SCAN (a full calculation may find another magnetic order, and a gap that differs by about 1 eV).", "Without a U, the gap in r²SCAN of a compound with moments on an open d shell can be several times too narrow."]}, "run_times": {"relaxation_and_ground_state": ["The learned potential PET-OMat, first guess at the structure, which DFT may not use (20 atoms): 10 s on 4 vCPUs (AMD EPYC).", "r²SCAN single point, 11 runs (20 atoms): from 9 s (30 k-points, light settings) to 27 s (30 k-points, spin-polarised, light settings) on 4 vCPUs (AMD EPYC), summing to 3.3 min.", "r²SCAN single point, 19 runs (spin-polarised): from 9 s (40 atoms, 16 k-points, light settings) to 39 s (40 atoms, 64 k-points) on 16 vCPUs (AMD EPYC), summing to 4.5 min.", "r²SCAN relaxation (20 atoms, 30 k-points, spin-polarised, 6 steps): 16 s on 16 vCPUs (AMD EPYC).", "r²SCAN single point with band energies, 3 runs (40 atoms, 64 k-points, spin-polarised): from 58 s (bands at 60 k-points) to 85 s (bands at 45 k-points) on 16 vCPUs (AMD EPYC), summing to 3.7 min.", "Together these used 2.5 vCPU-hours."]}}